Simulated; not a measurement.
{"formula": "Fe5Ni2Ir", "space_group": "I4/mmm", "property": "magnetic ground state among collinear orders", "method": {"name": "r²SCAN", "program": "dft", "known_error": "On metals of V to Ni other than oxides and halides in our tests, it told rightly whether a magnet has a net moment or is an antiferromagnet in 82 of 96, made strong magnets' net moments 14% too large on average, and gave moments to 13 of 22 that have no magnetic order. Its competing phases and elements may have used any of our builds. Put on one zero, their energies agreed within 0.13 meV per atom in nine of ten, but about one magnetic run in fifty ended in another state."}, "notes": ["The moments are spins alone, and a site's is that within a sphere whose radius is about 0.4 of its atom's shortest bond.", "A label such as Fe1 counts that element's sites, in the structure's order.", "The values with spin–orbit coupling rest on a further run, with no atom moved and the spins started along c. All the others leave it out.", "Moments that are too large can reverse the polarisation's sign, as they do in iron.", "r²SCAN puts the magnetic metals Cr, Fe and Co too low in energy beside many of their compounds, so one that has been made can seem unstable, most of all where that element is among its competing phases.", "In our tests r²SCAN made most magnetic metals' net moments too large, a few by over half. A weak moment can be several times too large, and even a large one may not be real.", "The magnetic orders were compared without spin–orbit coupling, which is strong on Ir, and can change which is lowest."], "caution": "Some of these results are doubtful; see the notes after them.", "values": {"magnetic_order": "ferromagnetic", "kind_of_order_is_decided_in_this_method": true, "net_moment_μB_per_formula_unit": 17.26, "magnetisation_T": 2.07, "site_moments_μB": {"Fe1": 2.81, "Fe2": 3.14, "Ni": 0.89, "Ir": 0.81}, "spin_polarisation_at_fermi_level_percent": -64, "with_spin_orbit": {"sizes_of_spin_moments_μB": {"Fe": {"from": 2.82, "to": 3.14}, "Ni": 0.89, "Ir": 0.8}, "net_spin_moment_μB_per_formula_unit": 17.26}, "without_it_on_the_same_k_points": {"sizes_of_spin_moments_μB": {"Fe": {"from": 2.82, "to": 3.14}, "Ni": 0.89, "Ir": 0.82}, "net_spin_moment_μB_per_formula_unit": 17.3}, "list_of_orders": [{"order": "parallel spins", "energy_meV_per_magnetic_atom": 0}, {"order": "spins opposed in 1/4 of the Fe1–Fe2 pairs at 2.52 Å and 1/4 of the Fe2–Fe2 pairs at 2.78 Å", "energy_meV_per_magnetic_atom": 115}, {"order": "spins opposed in 1/4 of the Fe1–Fe2 pairs at 2.52 Å and half of the Fe2–Fe2 pairs at 2.78 Å", "energy_meV_per_magnetic_atom": 121}, {"order": "spins opposed in all of the Fe1–Fe2 pairs at 2.52 Å and none of the Fe2–Fe2 pairs at 2.78 Å", "energy_meV_per_magnetic_atom": 244}]}, "structure": {"cell": {"a": 5.578, "c": 6.261}, "sites": [["Fe", "2a", 0, 0, 0], ["Fe", "8f", 0.25, 0.25, 0.25], ["Ni", "4c", 0, 0.5, 0], ["Ir", "2b", 0, 0, 0.5]], "relaxed_in": "r²SCAN", "starting_structure": "a calculated one from the Alexandria database"}, "ground_state": {"method": "r²SCAN", "program": "dft", "energy_above_hull_meV_per_atom": 64}, "notes_on_the_results": {"notes": ["By their coarse meshes of k-points, the list's energies can be several meV off.", "The polarisation is averaged over about 0.1 eV, and is negative since it favours the minority spin.", "The crystal's relaxation moved far from the starting structure.", "This is the lowest state found from 17 collinear starts. The list's distances and energies, per Fe or Ni atom, are from rougher runs with fewer k-points, on the structure relaxed from parallel spins. With the two compared states relaxed and with the full k-points, the best other state lies 92 meV per Fe or Ni atom higher. The list leaves out further states, from +131 up."]}}